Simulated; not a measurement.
{"formula": "NbFe3Al2", "space_group": "C2/m", "property": "magnetic moments under pressure", "method": {"name": "r²SCAN, from cells of slightly less and more volume with the shape and atoms relaxed, at 0 K", "program": "dft", "known_error": "In our tests of r²SCAN on three strongly magnetic metals, the net moment's fall with pressure was within 12% of the measured one in two of them, but three times too small in YFe₂, and in 29 crystals whose d ln m/d ln V was 1 or more, another meta-GGA found no magnetic order in half, and typically differed by a factor of two in the rest."}, "notes": ["The remaining notes are on the crystal's structure and ground state.", "r²SCAN puts the magnetic metals Cr, Fe and Co too low in energy beside many of their compounds, so one that has been made can seem unstable, most of all where that element is among its competing phases.", "r²SCAN can give a metal moments that are too large, or that the real one lacks, and can choose the wrong order."], "values": {"log_moment_slope_with_log_volume": 2.53, "hydrostatic_bulk_modulus_GPa": 123}, "structure": {"cell": {"a": 7.191, "b": 4.266, "c": 10.342, "beta": 92.45}, "sites": [["Nb", "4i", 0.3398, 0, 0.1673], ["Fe", "4i", 0.0087, 0, 0.2549], ["Fe", "4i", 0.3299, 0, 0.9164], ["Fe", "4i", 0.3524, 0, 0.4264], ["Al", "2a", 0, 0, 0], ["Al", "2c", 0, 0, 0.5], ["Al", "4i", 0.3201, 0, 0.67]], "relaxed_in": "r²SCAN", "starting_structure": "a calculated one from the Alexandria database"}, "ground_state": {"method": "r²SCAN", "program": "dft", "energy_above_hull_meV_per_atom": 81, "magnetic_order": "antiferromagnetic"}, "notes_on_the_results": {"notes": ["With 2% less and more volume (steps of 0.02 in ln V), and the shape and atoms relaxed, in the same magnetic order, the pressure changes by +2.49 and −2.42 GPa, which is a bulk modulus of 123 GPa. Each 1% of volume changes a by 0.29%, b by 0.32% and c by 0.40%, and the angles too.", "The integral of the spin density's size, which is 1.18 μB per atom, changes by −5.48% when squeezed and by +4.65% when stretched, so d ln m/d ln V is 2.53.", "The remaining notes are on the crystal's structure and ground state.", "The crystal's relaxation began in space group P-3m1 with 12 atoms in the primitive cell, and didn't keep that symmetry."]}, "run_times": {"this_property": ["r²SCAN relaxation in a fixed cell, 9 runs (24 atoms, 288 k-points, spin-polarised): from 61 s (2 steps) to 2.3 min (4 steps) on 16 vCPUs, summing to 13 min."]}}